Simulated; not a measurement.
{"formula": "MoFe14Si", "space_group": "Cmmm", "property": "relaxed structure and formation energy", "method": {"name": "r²SCAN", "program": "dft", "known_error": "On magnetic metals in our tests, it missed measured formation enthalpies by 0.08 eV per atom and volumes by 2% on average. Its competing phases and elements may have used any of our builds. Put on one zero, their energies agreed within 0.13 meV per atom in nine of ten, but about one magnetic run in fifty ended in another state."}, "notes": ["A learned potential took the relaxation's first steps, and DFT finished it. No distortion of lower symmetry was looked for, except any that an order of spins or orbitals brings, so the crystal may be unstable against one.", "The hull is built from a list of measured and predicted phases of these elements, in the same method. Most of those were relaxed by a learned potential and then loosely by DFT, which in a few left the potential's cell as it was.", "In our tests the cohesive energies of 22 transition metals missed by 0.4 eV per atom on average, and a compound carries its elements' errors in proportion.", "The states at the Fermi level are averaged over about 0.1 eV.", "A label such as Fe1 counts that element's sites, in the structure's order.", "The formation energy is relative to bcc Mo, ferromagnetic bcc Fe and diamond Si.", "Our list of phases has no other structure of this formula, so none was compared.", "r²SCAN puts the magnetic metals Cr, Fe and Co too low in energy beside many of their compounds, so one that has been made can seem unstable, most of all where that element is among its competing phases. In our tests, the formation energies of CoSb, Co₂P, Zr₂Co, HfCo₂, FeGe, FeSi and Cr₃Si lay about 0.1 to 0.2 eV per atom above measured ones, but those of Pt's alloys with Cr or Fe (CrPt₃, FePt, FePt₃ and Fe₃Pt) lay about as far below.", "r²SCAN can give a metal moments that are too large, or that the real one lacks, and can choose the wrong order."], "structure": {"cell": {"a": 5.762, "b": 8.115, "c": 8.115}, "sites": [["Mo", "2a", 0, 0, 0], ["Fe", "2c", 0.5, 0, 0.5], ["Fe", "2d", 0, 0, 0.5], ["Fe", "4e", 0.25, 0.25, 0], ["Fe", "4f", 0.25, 0.25, 0.5], ["Fe", "8n", 0, 0.2529, 0.2488], ["Fe", "8o", 0.2511, 0, 0.2551], ["Si", "2b", 0.5, 0, 0]], "relaxed_in": "r²SCAN", "before_relaxation": {"source": "a calculated one from the Alexandria database", "space_group": "Cmmm", "cell": {"a": 5.722, "b": 8.048, "c": 8.069}, "sites": [["Mo", "2a", 0, 0, 0], ["Fe", "2c", 0.5, 0, 0.5], ["Fe", "2d", 0, 0, 0.5], ["Fe", "4e", 0.25, 0.25, 0], ["Fe", "4f", 0.25, 0.25, 0.5], ["Fe", "8n", 0, 0.2512, 0.2513], ["Fe", "8o", 0.2534, 0, 0.2532], ["Si", "2b", 0.5, 0, 0]]}}, "values": {"formation_energy_eV_per_atom": -0.013, "energy_above_hull_meV_per_atom": 59, "cohesive_energy_eV_per_atom": 4.74, "band_gap_eV": 0.0, "states_at_fermi_level_per_eV_per_atom": 0.6, "unenhanced_sommerfeld_coefficient_mJ_per_K2_per_mol_of_atoms": 1.41, "density_g_per_cm3": 7.93, "volume_Å3_per_atom": 11.86, "magnetic_order": "ferrimagnetic", "kind_of_order_is_decided_in_this_method": true, "net_moment_μB_per_formula_unit": 34.42, "dimensions_of_bonding": 3, "is_polar": false, "nearest_neighbours_Å": {"Fe–Fe": 2.45, "Fe–Si": 2.49, "Mo–Fe": 2.49}, "neighbours": {"Mo": "12 Fe (4 at 2.49, 4 at 2.53 and 4 at 2.88 Å) and 2 Si at 2.88 Å", "Fe1, Fe2 and Fe4": "14 Fe (8 at 2.45 to 2.50 and 6 at 2.84 to 2.89 Å)", "Fe3": "10 Fe (4 at 2.48, 2 at 2.88 and 4 at 2.90 Å), 2 Mo at 2.49 Å and 2 Si at 2.49 Å", "Fe5": "12 Fe (8 at 2.47 to 2.51 and 4 at 2.86 to 2.89 Å), 1 Si at 2.85 Å and 1 Mo at 2.88 Å", "Fe6": "12 Fe (6 at 2.45 to 2.51 and 6 at 2.84 to 2.90 Å), 1 Si at 2.52 Å and 1 Mo at 2.53 Å", "Si": "12 Fe (4 at 2.49, 4 at 2.52 and 4 at 2.85 Å) and 2 Mo at 2.88 Å"}, "lowest_mixture_of_other_formulas": [{"formula": "Fe17Si", "space_group": "C2/m", "share_of_atoms": 0.75, "formation_energy_eV_per_atom": -0.06, "structure_is_from": "our own calculations"}, {"formula": "Fe", "share_of_atoms": 0.167}, {"formula": "Mo3Si", "space_group": "Pm-3n", "share_of_atoms": 0.083, "formation_energy_eV_per_atom": -0.329, "structure_is_from": "the Materials Project"}], "energy_above_that_mixture_meV_per_atom": 59}, "run_times": {"relaxation_and_ground_state": ["The learned potential PET-OMat, first guess at the structure, which DFT may not use (16 atoms): 9 s on 4 vCPUs (AMD EPYC).", "r²SCAN single point (16 atoms, 48 k-points, spin-polarised): 66 s on 4 vCPUs (Intel Xeon).", "r²SCAN single point, 4 runs (16 atoms, spin-polarised, light settings): from 27 s to 4.1 min (both of those: 256 k-points) on 16 vCPUs (AMD EPYC), summing to 5.7 min.", "r²SCAN relaxation, 4 runs (spin-polarised): from 25 s (16 atoms, 240 k-points, 6 steps) to 1.8 min (32 atoms, 120 k-points, 5 steps) on 16 vCPUs (AMD EPYC), summing to 4.0 min.", "r²SCAN single point (16 atoms, 256 k-points, light settings): 44 s on 4 vCPUs (Intel Xeon).", "r²SCAN single point, 51 runs (spin-polarised): from 9 s (16 atoms, 256 k-points, light settings) to 2.2 min (32 atoms, 512 k-points) on 16 vCPUs, summing to 29 min.", "r²SCAN single point with band energies (16 atoms, 1,024 k-points, bands at 193 k-points, spin-polarised): 58 s on 16 vCPUs (AMD EPYC).", "Together these used 11 vCPU-hours."]}}